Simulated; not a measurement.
{"material": "amorphous SiO₂/largely crystalline HfO₂ with an oxide layer of Zr, at 10.9×10¹⁴ cations/cm²", "family": "thinner and thicker dipole layers between amorphous silica and largely crystalline hafnia", "design": {"dopant": "Zr", "codopant": null, "share": 50, "cations": 12}, "added_cations_1e14_per_cm2": {"Zr": 10.88}, "method": "Learned potentials made this structure. NEP89 quenched the two films, and PET-MAD relaxed them, and then, with every mass set to 25 u, melted the middle of the stack at 5000 K, held it at 3200 K for 4.5 ps, cooled it to 1400 K in 9 ps and then to 100 K, and relaxed it. r²SCAN at 500 eV (PAW, Γ point, dipole correction) then relaxed it for up to 12 steps, towards 0.12 eV/Å. Atoms tagged 0 stayed where the potentials put them, and those tagged 2 moved as one body. The undoped stacks' and crystalline oxides' values were calculated beforehand in the DFT code, with the same PAW files. A threshold shift is the vacuum step of a blank, which is the same stack with a layer of HfO₂, less this stack's. The blank's layer has as many cations as this one. What HSE06 adds to the blank is taken from a blank with eight. No cell was tested for whether bonds still join the silica to the hafnia.", "check_against_measurements": "At this dose the method failed its check. With La, Al and Y, mean shifts from the blank were 0.37 V off, where predicting no shift gives 0.29, though the three came out in the measured order. From the stack with no layer, which wasn't the check's zero, they were 0.20 V off. The measured values were interpolated or scaled from other doses, and the other elements and quantities are unchecked at this one. No measured shift was compared for Zr.", "limits": "There is no silicon channel, gate metal or fixed charge, and the layer was put at the interface by hand. The potentials have no explicit long-range electrostatics. PET-MAD's energies favour large dipoles more than r²SCAN's do, so it probably exaggerates differences between layers. The slab's free faces can set its gap. The melt's height is fixed by an assumed volume for each oxide, which the added thickness mostly repeats.", "note": "This is one small glass. Its step scatters from glass to glass by 0.6 to 1.2 V, depending on the layer, so only the mean of many is a prediction. A state's shares are as the DFT code divides it among the atoms, and another division would give other shares.", "zero_of_the_shifts": "The blank only adds HfO₂ to HfO₂, which should shift nothing, yet its vacuum step lies 0.41 ± 0.05 V from that of the stack with no layer, for an unknown cause. So the zero of these shifts is unsure by about that much, and those from the blank were mostly more negative than the measured ones. This layer's mean shift is negative from the blank and positive from the stack with no layer, so the calculation doesn't show which way it moves a threshold.", "threshold_shift_of_all_cells_V": {"mean": -0.118, "standard_error": 0.066, "cells": 128, "mean_from_the_stack_with_no_layer": 0.292}, "r2SCAN": {"vacuum_step_hafnia_less_silica_eV": -1.394, "slab_gap_eV": 4.364, "highest_filled_state_shares": {"O": 0.94, "Si": 0.02, "Hf": 0.0, "Zr": 0.04}, "lowest_empty_state_shares": {"O": 0.37, "Si": 0.0, "Hf": 0.28, "Zr": 0.34}, "threshold_shift_V": -0.075, "largest_force_left_eV_per_angstrom": 0.547, "dopants": {"Zr": {"effective_coordination_number": 5.07, "oxygen_bond_angstrom": 2.061, "share_of_its_oxygens_on_Si": 0.39, "share_of_its_oxygens_on_Hf": 0.55}}, "Si_O_Si_bridges": 37, "oxygens_on_one_Si": 22, "O_O_bonds": 0}, "structure_from_the_learned_potentials": {"cell_angstrom": [10.5, 10.5, 31.0], "elements": "O O Si O O O O O O O Si O O O Si Si O O Si Si O O Si Si O O Si O Si Si O Si Si Si Si Si O Si Si O Si O Si O O O O O Si O O O O O O Si O O O O O O O Si O O Si O O O O O O Hf Hf Hf O O O Hf O O O O O Hf O O O Hf Hf Hf O O O Hf O O O O O Hf O O O O O O O Hf O O O O Hf O Hf O O Hf Hf O O O Hf O O O O O Hf O Hf Hf Hf Hf O Hf O O O Hf O Hf Zr Zr O Zr O O O Zr O O O Zr O Zr O Zr O O O O O O O O Zr Zr Zr Zr O O O O O O Zr O", "tags": "101000101101001011110110100000111000111111111010111100001000001000010111221122212111221111121222212112122121221211111212211122222221111211122221111111111111111111111111111111111111", "positions_angstrom": [[8.39, 8.838, 10.189], [10.096, 2.97, 6.272], [1.498, 9.906, 11.438], [10.276, 7.886, 8.396], [8.275, 9.634, 7.752], [0.673, 5.413, 7.514], [8.258, 4.377, 10.695], [6.567, 9.819, 5.607], [1.192, 6.289, 9.954], [0.849, 0.772, 12.073], [7.968, 6.648, 6.621], [7.257, 6.83, 13.578], [10.433, 0.871, 7.817], [6.603, 4.826, 8.613], [8.654, 6.635, 14.393], [10.237, 1.318, 6.262], [5.732, 1.644, 12.784], [1.59, 1.92, 15.659], [9.792, 1.251, 12.219], [1.555, 5.039, 10.922], [8.426, 7.992, 5.766], [3.796, 1.94, 11.167], [5.429, 2.033, 11.233], [3.906, 7.888, 8.171], [1.809, 5.416, 12.456], [9.047, 0.356, 5.638], [1.273, 0.52, 8.648], [5.052, 3.951, 6.792], [8.095, 9.594, 6.139], [8.754, 8.41, 8.704], [5.824, 3.61, 10.964], [4.194, 8.438, 11.341], [3.113, 2.661, 9.886], [2.573, 0.771, 6.108], [4.541, 2.48, 7.243], [5.128, 10.182, 6.272], [3.073, 9.598, 11.684], [2.665, 2.944, 16.22], [0.609, 8.417, 13.768], [8.139, 7.236, 15.838], [6.766, 4.737, 10.207], [4.026, 7.015, 12.141], [6.98, 0.346, 15.842], [2.774, 4.204, 10.206], [9.795, 7.46, 13.715], [2.347, 10.496, 7.544], [6.333, 1.015, 10.37], [4.578, 6.407, 8.023], [9.519, 3.477, 10.269], [0.309, 4.022, 11.02], [6.353, 6.089, 10.953], [9.332, 1.953, 10.803], [7.896, 7.128, 8.19], [5.435, 1.147, 6.954], [3.135, 2.264, 6.446], [9.962, 4.317, 7.235], [0.41, 9.706, 14.696], [4.354, 2.448, 8.849], [2.32, 7.533, 7.933], [6.473, 6.124, 6.264], [8.878, 5.3, 6.511], [1.109, 0.936, 5.427], [4.148, 8.344, 9.707], [0.96, 6.769, 8.408], [9.624, 3.639, 8.681], [4.681, 8.892, 7.158], [5.628, 5.337, 7.415], [1.802, 1.908, 9.328], [3.78, 10.468, 5.348], [0.741, 8.703, 12.177], [9.399, 2.542, 16.305], [1.14, 9.946, 9.842], [5.805, 5.752, 23.641], [7.06, 2.25, 25.222], [4.553, 9.417, 17.909], [6.11, 2.522, 21.563], [8.528, 5.754, 23.828], [5.806, 2.251, 23.64], [5.768, 0.501, 25.597], [3.186, 7.161, 20.381], [5.766, 7.507, 25.597], [10.419, 4.521, 18.2], [1.739, 5.61, 20.017], [9.704, 9.39, 20.087], [0.513, 4.003, 25.589], [9.644, 7.502, 24.115], [2.181, 2.812, 20.758], [9.309, 5.712, 20.246], [7.315, 2.063, 19.071], [1.879, 5.1, 18.034], [5.396, 5.919, 18.292], [7.062, 9.249, 25.222], [5.385, 4.107, 17.589], [3.28, 2.253, 23.836], [5.808, 9.248, 23.639], [9.643, 4.002, 24.114], [0.514, 0.502, 25.59], [7.119, 7.62, 21.779], [8.53, 9.252, 23.828], [4.905, 4.045, 22.138], [7.162, 9.388, 19.791], [4.392, 7.505, 24.127], [1.824, 7.423, 21.862], [8.21, 7.501, 25.645], [2.955, 4.003, 25.649], [4.584, 7.469, 21.967], [5.767, 4.005, 25.597], [9.237, 5.208, 14.949], [8.207, 4.003, 25.641], [1.805, 9.251, 25.222], [10.183, 3.969, 22.004], [0.513, 7.502, 25.59], [1.707, 8.514, 19.636], [2.473, 4.519, 15.654], [8.471, 0.512, 20.198], [3.409, 6.51, 18.211], [0.509, 2.153, 21.526], [0.556, 5.746, 23.633], [9.741, 2.167, 19.929], [1.806, 5.75, 25.221], [7.062, 5.752, 25.222], [9.794, 7.543, 21.911], [4.546, 0.546, 21.88], [9.631, 2.263, 13.485], [9.643, 0.503, 24.116], [3.278, 9.255, 23.836], [2.954, 0.503, 25.652], [3.279, 5.754, 23.835], [0.553, 2.25, 23.634], [8.209, 0.501, 25.644], [4.394, 0.503, 24.128], [9.771, 0.494, 21.987], [9.431, 5.98, 17.124], [0.684, 9.149, 21.463], [6.036, 5.784, 21.511], [4.394, 4.005, 24.125], [4.457, 8.82, 19.824], [5.471, 2.204, 18.082], [4.912, 2.547, 19.981], [0.555, 9.248, 23.634], [8.526, 2.252, 23.828], [1.807, 2.252, 25.221], [2.952, 7.503, 25.65], [0.4, 5.82, 21.51], [10.438, 0.751, 15.929], [6.211, 7.826, 15.256], [8.496, 10.468, 15.989], [5.628, 5.751, 12.759], [6.746, 4.212, 13.999], [4.773, 6.639, 14.594], [5.654, 8.986, 11.821], [8.676, 3.905, 19.355], [5.675, 7.74, 17.184], [9.454, 7.597, 18.24], [8.695, 0.086, 12.471], [8.524, 3.239, 14.794], [2.898, 9.049, 17.04], [1.077, 8.546, 17.763], [3.937, 0.773, 18.523], [5.891, 9.231, 21.428], [4.219, 4.351, 13.344], [4.187, 2.369, 15.913], [6.039, 0.315, 17.205], [1.845, 7.551, 14.342], [0.356, 10.348, 17.593], [4.582, 5.632, 20.146], [1.734, 0.343, 21.289], [6.17, 9.759, 14.912], [8.469, 7.655, 20.112], [3.309, 1.262, 20.4], [5.271, 2.876, 14.247], [2.804, 5.872, 14.081], [2.599, 3.246, 17.822], [6.859, 1.926, 15.345], [7.902, 4.852, 17.778], [7.293, 4.071, 21.051], [6.83, 6.459, 19.587], [7.098, 0.675, 21.611], [7.238, 10.001, 11.27], [0.922, 6.581, 16.926]]}, "structure_after_r2SCAN": {"cell_angstrom": [10.5, 10.5, 31.0], "elements": "O O Si O O O O O O O Si O O O Si Si O O Si Si O O Si Si O O Si O Si Si O Si Si Si Si Si O Si Si O Si O Si O O O O O Si O O O O O O Si O O O O O O O Si O O Si O O O O O O Hf Hf Hf O O O Hf O O O O O Hf O O O Hf Hf Hf O O O Hf O O O O O Hf O O O O O O O Hf O O O O Hf O Hf O O Hf Hf O O O Hf O O O O O Hf O Hf Hf Hf Hf O Hf O O O Hf O Hf Zr Zr O Zr O O O Zr O O O Zr O Zr O Zr O O O O O O O O Zr Zr Zr Zr O O O O O O Zr O", "tags": "101000101101001011110110100000111000111111111010111100001000001000010111221122212111221111121222212112122121221211111212211122222221111211122221111111111111111111111111111111111111", "positions_angstrom": [[8.411, 8.826, 10.22], [10.096, 2.97, 6.272], [1.443, 10.08, 11.43], [10.276, 7.886, 8.396], [8.275, 9.634, 7.752], [0.673, 5.413, 7.514], [8.287, 4.564, 10.674], [6.567, 9.819, 5.607], [1.198, 6.295, 9.946], [0.823, 0.987, 11.958], [7.968, 6.648, 6.621], [7.461, 7.777, 13.504], [10.433, 0.871, 7.817], [6.603, 4.826, 8.613], [8.669, 7.351, 14.542], [10.237, 1.318, 6.262], [5.534, 2.205, 13.088], [1.867, 2.537, 15.916], [9.783, 1.459, 12.244], [1.555, 5.062, 10.937], [8.426, 7.992, 5.766], [3.814, 1.954, 11.214], [5.414, 2.053, 11.481], [3.906, 7.888, 8.171], [1.721, 5.55, 12.457], [9.047, 0.356, 5.638], [1.273, 0.52, 8.648], [5.052, 3.951, 6.792], [8.095, 9.594, 6.139], [8.754, 8.41, 8.704], [5.994, 3.389, 10.776], [4.074, 8.585, 11.302], [3.146, 2.653, 9.92], [2.573, 0.771, 6.108], [4.541, 2.48, 7.243], [5.128, 10.182, 6.272], [3.046, 9.809, 11.61], [2.81, 3.76, 16.307], [0.741, 9.016, 13.964], [7.898, 7.651, 15.972], [6.741, 4.7, 10.215], [3.772, 7.221, 12.127], [7.186, 1.188, 15.968], [2.777, 4.195, 10.266], [9.821, 8.402, 14.404], [2.347, 10.496, 7.544], [6.274, 0.767, 10.981], [4.578, 6.407, 8.023], [9.488, 3.571, 10.268], [0.306, 4.049, 11.019], [6.187, 5.995, 10.984], [9.199, 2.078, 10.84], [7.896, 7.128, 8.19], [5.435, 1.147, 6.954], [3.135, 2.264, 6.446], [9.962, 4.317, 7.235], [0.804, 10.493, 14.569], [4.354, 2.448, 8.849], [2.32, 7.533, 7.933], [6.473, 6.124, 6.264], [8.878, 5.3, 6.511], [1.109, 0.936, 5.427], [4.12, 8.412, 9.692], [0.96, 6.769, 8.408], [9.624, 3.639, 8.681], [4.681, 8.892, 7.158], [5.628, 5.337, 7.415], [1.842, 1.884, 9.345], [3.78, 10.468, 5.348], [0.725, 8.944, 12.317], [9.709, 3.303, 16.126], [1.067, 9.957, 9.847], [5.691, 6.777, 23.871], [6.946, 3.275, 25.452], [4.939, 10.442, 18.213], [5.913, 3.474, 21.772], [8.414, 6.779, 24.058], [5.692, 3.276, 23.87], [5.654, 1.526, 25.827], [3.047, 8.214, 20.687], [5.652, 8.532, 25.827], [10.366, 5.363, 18.639], [1.687, 6.567, 20.445], [9.534, 10.367, 20.224], [0.399, 5.028, 25.819], [9.53, 8.527, 24.345], [1.98, 3.739, 20.679], [9.163, 6.716, 20.563], [7.172, 3.04, 19.437], [1.768, 5.886, 18.542], [5.201, 6.938, 18.551], [6.948, 10.274, 25.452], [5.321, 5.17, 17.844], [3.166, 3.278, 24.066], [5.695, 10.272, 23.869], [9.529, 5.027, 24.344], [0.4, 1.527, 25.82], [6.974, 8.609, 21.911], [8.416, 10.276, 24.058], [4.753, 5.036, 22.36], [6.942, 10.402, 19.892], [4.278, 8.53, 24.357], [1.677, 8.507, 22.127], [8.096, 8.525, 25.875], [2.841, 5.027, 25.879], [4.454, 8.506, 22.231], [5.653, 5.03, 25.827], [9.34, 5.921, 14.902], [8.094, 5.027, 25.871], [1.691, 10.276, 25.452], [10.104, 4.954, 22.207], [0.399, 8.527, 25.82], [1.62, 9.49, 19.81], [2.578, 5.085, 15.382], [8.317, 1.479, 20.443], [3.167, 7.541, 18.489], [0.427, 3.129, 21.733], [0.442, 6.771, 23.863], [9.608, 3.098, 20.194], [1.692, 6.775, 25.451], [6.948, 6.777, 25.452], [9.655, 8.604, 22.132], [4.42, 1.638, 22.063], [9.704, 2.551, 13.455], [9.529, 1.528, 24.346], [3.164, 10.28, 24.066], [2.84, 1.528, 25.882], [3.165, 6.779, 24.065], [0.439, 3.275, 23.864], [8.095, 1.526, 25.874], [4.28, 1.528, 24.358], [9.682, 1.465, 22.197], [9.377, 6.718, 17.32], [0.528, 10.178, 21.631], [5.909, 6.744, 21.734], [4.281, 5.03, 24.355], [4.377, 9.826, 20.072], [5.454, 3.244, 18.27], [4.741, 3.588, 20.156], [0.441, 10.272, 23.864], [8.412, 3.276, 24.058], [1.693, 3.277, 25.451], [2.838, 8.527, 25.88], [0.251, 6.86, 21.789], [10.681, 1.398, 15.887], [6.157, 8.582, 15.441], [8.697, 11.261, 16.147], [5.783, 6.539, 12.81], [6.933, 4.965, 13.946], [4.861, 7.389, 14.618], [5.593, 8.765, 11.913], [8.574, 4.858, 19.731], [5.7, 8.618, 17.401], [9.132, 8.286, 18.391], [8.777, 0.226, 12.592], [8.778, 3.909, 14.633], [3.365, 9.979, 17.226], [1.643, 9.207, 17.787], [4.062, 1.731, 18.683], [5.777, 10.215, 21.664], [4.441, 5.057, 13.341], [4.418, 3.288, 16.167], [6.272, 1.367, 17.355], [1.902, 8.048, 14.51], [0.624, 10.806, 17.446], [4.413, 6.663, 20.406], [1.667, 1.343, 21.537], [6.355, 10.532, 15.134], [8.348, 8.604, 20.218], [3.207, 2.21, 20.491], [5.43, 3.658, 14.38], [2.821, 6.381, 13.87], [2.652, 4.244, 17.862], [7.119, 2.708, 15.304], [7.955, 5.492, 17.988], [7.144, 5.039, 21.375], [6.722, 7.299, 19.778], [6.972, 1.612, 21.875], [7.386, 9.783, 11.578], [0.906, 7.254, 17.259]]}, "run_times": ["melt and quench of 2 cells with the learned potential PET-MAD, 64 runs (180 atoms): 3,702 to 5,894 s each on 4 vCPUs (AMD EPYC, Intel Xeon).", "r²SCAN relaxation, 128 runs (180 atoms): 91 to 1,520 s each on 16 vCPUs (AMD EPYC, Intel Xeon).", "HSE06 single point, 4 runs (180 atoms): 464 to 622 s each on 16 vCPUs (AMD EPYC)."]}